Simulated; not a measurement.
{"formula": "Li2B4O7", "space_group": "I4_1cd", "property": "the elastic constants, and the bulk, shear and Young's moduli", "method": {"name": "small strains, starting from the crystal as relaxed in LDA", "program": "our DFT code", "run_in": "LDA", "as_run": ["Our DFT code strained the relaxed crystal, in LDA."], "by_quantity": ["bulk modulus: LDA, Hill's mean"], "in_general": "The cell is strained slightly along each independent direction, its atoms are relaxed, and the elastic constants are read from the stresses, in the ground state's own method and magnetic order. The moduli are Hill's means for a dense polycrystal at 0 K. They say how a perfect crystal gives at first, and nothing of when it yields or breaks. Our DFT code, VASP or ABINIT gives the forces and stresses, and our own scripts fit the constants to them. Outside our DFT code they also relax the atoms, and they correct VASP's stress for its cutoff."}, "notes": ["Our DFT code strained the relaxed crystal, in LDA."], "values": {"bulk_modulus_in_GPa": 41, "shear_modulus_in_GPa": 45, "Young's_modulus_in_GPa": 99}, "structure": {"cell": {"a": 9.319, "c": 10.224}, "sites": [["Li", "16b", 0.1518, 0.1672, 0], ["B", "16b", 0.0556, 0.1124, 0.7368], ["B", "16b", 0.0899, 0.3321, 0.6056], ["O", "8a", 0, 0, 0.1549], ["O", "16b", 0.055, 0.3421, 0.0861], ["O", "16b", 0.0648, 0.1808, 0.3102], ["O", "16b", 0.143, 0.2178, 0.6705]], "relaxed_in": "LDA", "starting_structure": "a measured one from the Crystallography Open Database"}, "notes_on_the_results": {"notes": ["Elastic constants in GPa (atoms relaxed under strains of about 1%, x along a and y in the plane of a and b): C₁₁ = 132, C₁₂ = −6.4, C₁₃ = 24.2, C₃₃ = 46.1, C₄₄ = 54.3, C₆₆ = 56.0.", "A polycrystal, by Hill's mean: bulk modulus 41.0 GPa, shear modulus 45.2 GPa, Young's modulus 99.2 GPa, Poisson's ratio 0.10."]}, "run_times": {"this_calculation": ["Our DFT code, LDA relaxation in a fixed cell for the elastic constants, 5 runs (52 atoms, 75 k-points): from 24 s (2 steps) to 3.9 min (9 steps) on 16 vCPUs, summing to 12 min."]}}